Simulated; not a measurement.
{"formula": "YSc2Au4Zn", "space_group": "R-3m", "property": "Mössbauer parameters", "of": {"nucleus": "197Au"}, "method": {"name": "r²SCAN", "program": "dft", "known_error": "Those of linear gold(I) were 11 to 38% too small, and those of square-planar gold(III) up to 1.9 mm/s off, most of all where the measured one is near zero."}, "notes": ["Spin–orbit coupling is left out, which can move the gradients at and beside Au. In our tests it moved some heavy elements' by next to nothing, and Bi's in Bi₂Se₃ by over half.", "The line was fitted to shifts from −1.47 to +2.45 mm/s, so one outside that range may be further off."], "structure": {"cell": {"a": 4.681, "c": 24.827}, "sites": [["Y", "3a", 0, 0, 0], ["Sc", "6c", 0, 0, 0.2392], ["Au", "6c", 0, 0, 0.1228], ["Au", "6c", 0, 0, 0.3916], ["Zn", "3b", 0, 0, 0.5]], "relaxed_in": "r²SCAN", "starting_structure": "a calculated one from the Alexandria database"}, "values": {"sites": {"Au1": {"isomer_shift_mm_per_s": null, "quadrupole_splitting_mm_per_s": -0.37, "Vzz_1e21_V_per_m2": -3.48, "asymmetry": 0, "Vzz_axis": "along c (along its bonds to Sc and Y)"}, "Au2": {"isomer_shift_mm_per_s": null, "quadrupole_splitting_mm_per_s": -0.7, "Vzz_1e21_V_per_m2": -6.6, "asymmetry": 0, "Vzz_axis": "along c (towards a neighbouring Zn)"}}}, "ground_state": {"method": "r²SCAN", "program": "dft", "energy_above_hull_meV_per_atom": 78, "magnetic_order": "none"}, "notes_on_the_results": {"notes": ["The parameters are for atoms at rest. Velocities are for the γ ray of 77.3 keV. The splitting has the sign of eQVzz, for the ground level's tabulated quadrupole moment Q of +547 mb (Stone, IAEA, INDC(NDS)-0833, 2021). A site's number counts its element's sites in the structure's order.", "At Au1 the isomer shift comes out as +5.01 mm/s.", "At Au2 the isomer shift comes out as +6.11 mm/s.", "By Löwdin's projections in the DFT code, Au1's d orbitals hold 9.62 electrons, and dxy + dx²−y² − (dxz + dyz)/2 − dz² is +0.01, with z along the axis of Vzz; Au2's d orbitals hold 9.62 electrons, and dxy + dx²−y² − (dxz + dyz)/2 − dz² is −0.03, with z along the axis of Vzz. These counts move charge from anions to cations, so they compare only between sites with like neighbours, and to about 0.03 electron. A positive imbalance makes Vzz more positive, but uneven p orbitals, which aren't counted, often outweigh it.", "The isomer shift is against a source in Pt, from the density at the nucleus by a straight line that is fitted to the measured shifts of 12 sites. It misses those by nearly a fifth of their range, so the shift isn't given as a value."]}, "run_times": {"this_property": ["r²SCAN single point with electric field gradients (8 atoms, 2,916 k-points): 2.9 min on 4 vCPUs (Intel Xeon).", "r²SCAN single point with electric field gradients on a coarser k-mesh as a check (8 atoms, 1,372 k-points): 60 s on 4 vCPUs (Intel Xeon).", "r²SCAN single point (8 atoms, 578 k-points): 17 s on 4 vCPUs (AMD EPYC).", "Together these used 17 vCPU-minutes."]}}